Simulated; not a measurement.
{"material": "PdSb₂ on AlGaAs₂(001)", "family": "metallic compounds on III–V and II–VI semiconductors", "design": {"semiconductor": "AlGaAs2", "face": "(001)", "contact": "PdSb2"}, "name": "PdSb₂ on AlGaAs₂(001)", "semiconductor": "AlGaAs2", "semiconductor_face": "(001)", "contact": "PdSb2", "contact_structure": "relaxed from COD 9012347", "contact_space_group": "Pa-3", "spin": "none, so any magnetic order is left out", "terminating_element": null, "segregated_element": null, "method": "Periodic cells of alternating semiconductor and contact, each with two interfaces and its own orientation of the contact, which takes the strain. The learned potential PET-MAD chose each cell's endings and arrangement. Our DFT code then relaxed all but the semiconductor's middle in r²SCAN (with that build's own PAW datasets, at 480 eV). That build's own runs of the bulk crystals set its energies and levels against tables of the crystals' lattices, energies of formation and HSE06 band edges. Those tables and the comparison with measurements were made beforehand, with older builds of our DFT code. A barrier joins r²SCAN's Fermi level to the bulk's HSE06 band edges through the electrostatic potential in that middle, with spin–orbit coupling in the valence edge. It and the interface energy are means of the cell's two interfaces. The interface energy is against the bulk semiconductor and the strained contact, whose strain energy is the learned potential's, at the chemical potentials given, which are in the middle of any range that is left free, and against the pure element for any added atoms. That with no reservoir has each cell at the potentials that favour it least, of those that the two crystals allow with the difference between the two mixed elements held as given. A relaxation has settled once its forces are under 0.12 eV/Å and the next step promises under 0.03 eV, or once they are under 0.35 eV/Å and two steps have gained under 0.03 eV.", "check_against_measurements": {"summary": "This method failed its comparison with measurements on such contacts. Against 47 published barriers of cleanly laid contacts on III–V crystals, nearly all pure metals and two on an antimony-covered face, it was 0.30 eV off (root mean square), and 0.19 eV too low on average. The difference between two contacts on one crystal was 0.22 eV off, which is worse than the 0.17 eV of predicting none, though the difference between two semiconductors under one metal did beat that. These compounds, the ordered alloys and interface energies are unchecked. So these values are this method's, and aren't known to be a real contact's.", "properties": {}}, "notes": ["with one cell, the barrier is that of the arrangement found, and another search could give a different one", "arsenic's chemical potential is against its layers as r²SCAN relaxed them, which lie much further apart than in grey arsenic", "every interface is clean and at 0 K; the search lets the outer 3 to 4 Å of each crystal mix, which for a reactive metal can take up most or all of the contact, as that may be only 11 Å thick", "the search is short and can miss the lowest arrangement, and the barriers have no image lowering or band bending", "the k-mesh is shifted to leave out the zone's centre, so states at a band's very edge aren't sampled; a negative barrier means that the Fermi level lies in the band, and its size is rough", "VASP supplied the band edges' small steps from the k-mesh to the true extrema, and the spin–orbit shift", "the two mixed elements' chemical potentials differ as the energies of formation of AlAs and GaAs do, or as nearly as the contact allows", "AlGaAs₂ is an ordered crystal, which stands for the alloy with equal parts", "a parent compound's calculated gap is 0.2 to 0.4 eV too narrow, so this crystal's is probably narrower than the real alloy's"], "caution": "Some of these results are doubtful; see the notes after them.", "electron_barrier_eV": 1.05, "hole_barrier_eV": 0.69, "hse06_band_gap_eV": 1.74, "interface_energy_J_per_m2": 0.93, "interface_energy_with_no_reservoir_J_per_m2": 1.37, "values_are": "means over the cells", "cells_without_a_result": 0, "barrier_standard_error_eV": 0.14, "barrier_standard_error_is": "from the 0.14 eV by which such a contact's cells usually scatter", "chemical_potentials_against_the_elements_eV": {"Al": -0.79, "Ga": -0.45, "As": -0.45, "Pd": -0.52, "Sb": -0.26}, "cells": [{"contact_face": "(100)", "contact_strains_percent": [-2.7, -2.7], "area_angstrom2": 80.6, "formula": "Al20As41Ga25Pd25Sb40", "electron_barrier_eV": 1.05, "hole_barrier_eV": 0.69, "interface_energy_J_per_m2": 0.93, "rough_electron_barriers_at_the_semiconductors_upper_and_lower_faces_from_the_field_in_its_middle_eV": [1.1, 1.0], "k_mesh": [4, 4, 1], "largest_force_eV_per_angstrom": 0.058, "relaxation_settled": true, "thickest_mixed_layer_angstrom": 0.5, "contact_atoms": 65, "contact_atoms_over_3.6_angstrom_from_the_semiconductors": 48, "structure_from_the_learned_potential": {"lattice_angstrom": [[4.015, 8.029, 0.0], [-8.029, 4.015, 0.0], [-0.139, 0.073, 42.556]], "species": ["Sb", "Sb", "Sb", "Sb", "Pd", "Pd", "Sb", "Sb", "Sb", "Pd", "Pd", "Sb", "Ga", "Ga", "Ga", "Ga", "Ga", "As", "As", "As", "As", "As", "Al", "Al", "Al", "Al", "Al", "As", "As", "As", "As", "As", "Ga", "Ga", "Ga", "Ga", "Ga", "As", "As", "As", "As", "As", "Al", "Al", "Al", "Al", "Al", "As", "As", "As", "As", "As", "Ga", "Ga", "Ga", "Ga", "Ga", "As", "As", "As", "As", "As", "Al", "Al", "Al", "Al", "Al", "As", "As", "As", "As", "As", "Ga", "Ga", "Ga", "Ga", "Ga", "As", "As", "As", "As", "As", "Al", "Al", "Al", "Al", "Al", "As", "As", "As", "As", "As", "Ga", "Ga", "Ga", "Ga", "Ga", "Pd", "As", "Pd", "Pd", "Pd", "Pd", "Sb", "Sb", "Sb", "Sb", "Sb", "Sb", "Sb", "Sb", "Pd", "Pd", "Pd", "Pd", "Sb", "Sb", "Sb", "Sb", "Sb", "Sb", "Sb", "Sb", "Pd", "Pd", "Pd", "Pd", "Sb", "Sb", "Sb", "Sb", "Sb", "Sb", "Sb", "Sb", "Pd", "Pd", "Pd", "Pd", "Sb", "Sb", "Sb", "Sb", "Sb", "Sb", "Sb", "Sb", "Pd", "Pd", "Pd", "Pd"], "cartesian_positions_angstrom": [[-3.613, 2.117, -16.982], [-0.079, 6.802, -16.733], [-5.783, 8.306, -16.428], [-6.14, 4.595, -16.47], [-3.448, 7.635, -15.29], [-0.445, 4.418, -15.275], [-2.133, 9.938, -15.101], [-3.066, 5.077, -14.958], [-0.87, 1.827, -14.662], [-4.704, 10.079, -14.528], [0.441, 9.853, -14.388], [0.773, 6.459, -14.013], [-4.044, 8.18, -12.967], [3.873, 7.82, -12.877], [-0.084, 3.875, -12.83], [-3.936, 3.624, -12.755], [0.035, 8.516, -12.42], [-6.055, 4.002, -11.515], [-6.029, 7.974, -11.473], [-2.104, 8.072, -11.356], [-1.988, 4.026, -11.294], [2.083, 8.072, -11.154], [-6.005, 5.984, -10.017], [-2.055, 10.088, -9.958], [-2.024, 6.059, -9.931], [1.992, 5.963, -9.937], [-1.948, 2.065, -9.809], [-4.035, 6.016, -8.543], [-0.01, 6.018, -8.531], [-4.043, 2.029, -8.537], [-4.032, 10.033, -8.52], [0.08, 2.021, -8.491], [-0.001, 8.043, -7.111], [-4.011, 8.023, -7.101], [-4.018, 12.043, -7.087], [-4.022, 4.018, -7.094], [0.017, 4.028, -7.075], [-6.024, 4.012, -5.664], [2.022, 4.019, -5.66], [2.0, 8.034, -5.672], [-2.007, 4.014, -5.672], [-2.003, 8.024, -5.676], [-2.007, 10.037, -4.256], [-6.022, 6.022, -4.256], [2.007, 6.022, -4.256], [-2.007, 2.007, -4.256], [-2.007, 6.022, -4.256], [0.0, 10.037, -2.844], [-4.015, 6.022, -2.844], [-4.015, 10.037, -2.844], [0.0, 2.007, -2.844], [0.0, 6.022, -2.844], [-4.015, 4.015, -1.422], [-4.015, 8.029, -1.422], [0.0, 0.0, -1.422], [-0.0, 4.015, -1.422], [-0.0, 8.029, -1.422], [-6.022, 4.015, -0.0], [2.007, 4.015, -0.0], [2.007, 8.029, -0.0], [-2.007, 4.015, -0.0], [-2.007, 8.029, -0.0], [-2.007, 10.037, 1.411], [-6.022, 6.022, 1.411], [2.007, 6.022, 1.411], [-2.007, 2.007, 1.411], [-2.007, 6.022, 1.411], [0.0, 10.037, 2.822], [-4.015, 6.022, 2.822], [-4.015, 10.037, 2.822], [0.0, 2.007, 2.822], [0.0, 6.022, 2.822], [-4.015, 4.015, 4.245], [-4.015, 8.029, 4.245], [0.0, 0.0, 4.245], [-0.0, 4.015, 4.245], [-0.0, 8.029, 4.245], [-6.013, 4.051, 5.709], [1.997, 3.954, 5.677], [2.015, 7.981, 5.657], [-2.006, 4.044, 5.661], [-2.014, 8.037, 5.672], [-1.926, 1.996, 6.992], [-2.037, 10.052, 7.067], [1.986, 5.953, 7.054], [-2.057, 6.046, 7.102], [-5.928, 6.028, 7.197], [-3.936, 2.042, 8.354], [-0.026, 6.06, 8.474], [-4.063, 9.917, 8.448], [0.01, 2.0, 8.514], [-3.948, 6.105, 8.7], [0.023, 8.111, 9.862], [-3.864, 3.969, 9.928], [-0.401, 4.117, 9.901], [3.726, 7.78, 10.004], [-3.656, 8.148, 10.185], [-1.751, 1.716, 10.392], [-6.046, 3.218, 10.933], [-1.708, 8.852, 11.62], [1.75, 7.27, 11.68], [-2.147, 4.19, 11.763], [0.43, 2.908, 11.864], [-5.62, 8.653, 12.094], [-0.786, 6.482, 12.381], [-3.332, 1.796, 12.466], [-6.194, 4.964, 12.824], [-3.508, 5.634, 13.79], [2.734, 7.735, 14.081], [-2.78, 9.301, 14.037], [-0.788, 3.264, 14.178], [-4.824, 7.814, 14.804], [-2.76, 1.69, 15.084], [-6.827, 3.735, 15.079], [-0.861, 5.763, 15.033], [-4.266, 3.743, 15.834], [1.682, 5.744, 15.82], [-6.778, 6.29, 15.936], [-0.852, 8.261, 15.87], [-3.319, 10.753, 17.478], [-1.308, 4.728, 17.461], [-1.8, 1.195, 17.5], [-3.848, 7.24, 17.323], [2.185, 6.698, 18.32], [-3.829, 4.734, 18.303], [-1.823, 8.736, 18.34], [0.201, 2.726, 18.375], [-6.339, 4.712, 19.239], [-0.334, 6.715, 19.231], [-3.813, 2.22, 19.206], [-5.774, 8.211, 19.205], [2.685, 7.695, 20.772], [-3.314, 5.742, 20.759], [-2.827, 9.239, 20.795], [-0.77, 3.199, 20.844], [-4.825, 7.716, 21.7], [-2.825, 1.698, 21.651], [-6.835, 3.725, 21.688], [-0.816, 5.699, 21.713], [-4.305, 3.754, 22.499], [1.701, 5.696, 22.53], [-6.851, 6.22, 22.681], [-0.86, 8.225, 22.542], [-3.272, 10.813, 24.172], [-1.287, 4.691, 24.274], [-1.687, 1.131, 24.016], [-3.941, 7.25, 24.284], [2.241, 6.701, 24.912], [-3.846, 4.701, 24.963], [-1.868, 8.748, 24.994], [0.155, 2.644, 25.211]]}, "structure_relaxed_in_r2scan": {"lattice_angstrom": [[4.015, 8.029, 0.0], [-8.029, 4.015, 0.0], [-0.152, 0.121, 42.524]], "species": ["Sb", "Sb", "Sb", "Sb", "Pd", "Pd", "Sb", "Sb", "Sb", "Pd", "Pd", "Sb", "Ga", "Ga", "Ga", "Ga", "Ga", "As", "As", "As", "As", "As", "Al", "Al", "Al", "Al", "Al", "As", "As", "As", "As", "As", "Ga", "Ga", "Ga", "Ga", "Ga", "As", "As", "As", "As", "As", "Al", "Al", "Al", "Al", "Al", "As", "As", "As", "As", "As", "Ga", "Ga", "Ga", "Ga", "Ga", "As", "As", "As", "As", "As", "Al", "Al", "Al", "Al", "Al", "As", "As", "As", "As", "As", "Ga", "Ga", "Ga", "Ga", "Ga", "As", "As", "As", "As", "As", "Al", "Al", "Al", "Al", "Al", "As", "As", "As", "As", "As", "Ga", "Ga", "Ga", "Ga", "Ga", "Pd", "As", "Pd", "Pd", "Pd", "Pd", "Sb", "Sb", "Sb", "Sb", "Sb", "Sb", "Sb", "Sb", "Pd", "Pd", "Pd", "Pd", "Sb", "Sb", "Sb", "Sb", "Sb", "Sb", "Sb", "Sb", "Pd", "Pd", "Pd", "Pd", "Sb", "Sb", "Sb", "Sb", "Sb", "Sb", "Sb", "Sb", "Pd", "Pd", "Pd", "Pd", "Sb", "Sb", "Sb", "Sb", "Sb", "Sb", "Sb", "Sb", "Pd", "Pd", "Pd", "Pd"], "cartesian_positions_angstrom": [[-3.646, 2.073, -16.972], [-0.086, 6.726, -16.763], [-5.811, 8.276, -16.413], [-6.153, 4.53, -16.538], [-3.466, 7.648, -15.295], [-0.454, 4.432, -15.229], [-2.127, 9.933, -15.105], [-3.076, 5.112, -14.973], [-0.927, 1.86, -14.657], [-4.692, 10.104, -14.534], [0.419, 9.778, -14.38], [0.794, 6.494, -14.029], [-4.055, 8.207, -12.968], [3.893, 7.857, -12.887], [-0.07, 3.916, -12.814], [-3.911, 3.59, -12.787], [0.042, 8.516, -12.364], [-6.035, 3.999, -11.52], [-6.02, 7.977, -11.451], [-2.118, 8.063, -11.35], [-1.991, 4.025, -11.293], [2.109, 8.059, -11.149], [-5.996, 5.97, -10.016], [-2.054, 10.088, -9.963], [-2.022, 6.052, -9.929], [2.005, 5.96, -9.929], [-1.947, 2.062, -9.822], [-4.03, 6.014, -8.531], [-0.006, 6.019, -8.525], [-4.039, 2.027, -8.533], [-4.024, 10.03, -8.505], [0.081, 2.02, -8.492], [0.001, 8.041, -7.111], [-4.007, 8.02, -7.096], [-4.016, 12.043, -7.087], [-4.023, 4.014, -7.092], [0.02, 4.026, -7.079], [-6.024, 4.013, -5.666], [2.023, 4.021, -5.663], [2.002, 8.035, -5.675], [-2.006, 4.013, -5.677], [-2.0, 8.024, -5.676], [-2.007, 10.037, -4.256], [-6.022, 6.022, -4.256], [2.007, 6.022, -4.256], [-2.007, 2.007, -4.256], [-2.007, 6.022, -4.256], [0.0, 10.037, -2.844], [-4.015, 6.022, -2.844], [-4.015, 10.037, -2.844], [0.0, 2.007, -2.844], [0.0, 6.022, -2.844], [-4.015, 4.015, -1.422], [-4.015, 8.029, -1.422], [0.0, 0.0, -1.422], [0.0, 4.015, -1.422], [0.0, 8.029, -1.422], [-6.022, 4.015, 0.0], [2.007, 4.015, 0.0], [2.007, 8.029, 0.0], [-2.007, 4.015, 0.0], [-2.007, 8.029, 0.0], [-2.007, 10.037, 1.411], [-6.022, 6.022, 1.411], [2.007, 6.022, 1.411], [-2.007, 2.007, 1.411], [-2.007, 6.022, 1.411], [0.0, 10.037, 2.822], [-4.015, 6.022, 2.822], [-4.015, 10.037, 2.822], [0.0, 2.007, 2.822], [0.0, 6.022, 2.822], [-4.015, 4.015, 4.245], [-4.015, 8.029, 4.245], [0.0, 0.0, 4.245], [0.0, 4.015, 4.245], [0.0, 8.029, 4.245], [-6.016, 4.059, 5.701], [1.998, 3.958, 5.669], [2.015, 7.989, 5.648], [-2.007, 4.05, 5.652], [-2.013, 8.044, 5.665], [-1.94, 2.002, 6.988], [-2.045, 10.06, 7.075], [1.976, 5.96, 7.052], [-2.051, 6.052, 7.103], [-5.944, 6.036, 7.205], [-3.942, 2.044, 8.361], [-0.022, 6.076, 8.478], [-4.076, 9.911, 8.446], [-0.013, 2.005, 8.509], [-3.952, 6.121, 8.685], [0.042, 8.123, 9.886], [-3.889, 3.983, 9.911], [-0.358, 4.126, 9.909], [3.744, 7.799, 9.974], [-3.638, 8.161, 10.196], [-1.74, 1.711, 10.419], [-6.051, 3.259, 10.939], [-1.694, 8.883, 11.644], [1.784, 7.26, 11.686], [-2.147, 4.247, 11.763], [0.427, 2.899, 11.891], [-5.616, 8.66, 12.117], [-0.762, 6.497, 12.356], [-3.321, 1.879, 12.484], [-6.184, 4.967, 12.876], [-3.47, 5.688, 13.835], [2.741, 7.733, 14.112], [-2.762, 9.277, 14.07], [-0.796, 3.25, 14.206], [-4.826, 7.824, 14.849], [-2.756, 1.672, 15.108], [-6.827, 3.713, 15.107], [-0.878, 5.756, 15.031], [-4.255, 3.761, 15.844], [1.668, 5.756, 15.849], [-6.8, 6.28, 15.949], [-0.832, 8.246, 15.885], [-3.314, 10.704, 17.48], [-1.291, 4.711, 17.455], [-1.81, 1.164, 17.52], [-3.839, 7.231, 17.334], [2.201, 6.68, 18.345], [-3.814, 4.728, 18.314], [-1.809, 8.714, 18.333], [0.203, 2.7, 18.376], [-6.34, 4.669, 19.227], [-0.325, 6.691, 19.22], [-3.812, 2.211, 19.196], [-5.758, 8.186, 19.205], [2.681, 7.704, 20.762], [-3.303, 5.752, 20.749], [-2.823, 9.228, 20.763], [-0.767, 3.192, 20.833], [-4.825, 7.709, 21.704], [-2.835, 1.702, 21.632], [-6.834, 3.716, 21.663], [-0.801, 5.691, 21.69], [-4.293, 3.758, 22.45], [1.71, 5.701, 22.488], [-6.87, 6.203, 22.667], [-0.87, 8.212, 22.51], [-3.292, 10.803, 24.098], [-1.307, 4.692, 24.226], [-1.743, 1.138, 23.991], [-3.957, 7.233, 24.26], [2.23, 6.694, 24.867], [-3.863, 4.68, 24.917], [-1.886, 8.738, 24.95], [0.126, 2.637, 25.188]]}}], "notes_on_the_results": {"notes": ["the search could add or remove atoms at the chemical potentials given, as if from a reservoir, and the interface energy includes what that gained; had the two crystals been their only source, with pure elements left over or the alloy's proportions shifted, the same cells would give 1.37 J/m², or less if those elements reacted in turn", "along (001) this ordered alloy is a stack of pure planes, and the search tried only three of each face's four endings, so which parent compound's layer meets the contact, and a surplus of up to a plane, may come from that limit or from only a slight preference"]}, "run_times": ["structure search with the learned potential PET-MAD (151 atoms): 959 s on 16 vCPUs (AMD EPYC).", "r²SCAN relaxation of a contact's cell in our DFT code (151 atoms): 86 s on 32 vCPUs (AMD EPYC).", "r²SCAN single point of a contact's cell in our DFT code (151 atoms): 108 s on 32 vCPUs (AMD EPYC).", "r²SCAN single point of the bulk semiconductor in our DFT code (4 atoms): 3 s on 16 vCPUs (AMD EPYC).", "r²SCAN single points of the bulk references in our DFT code, 6 runs (1 to 12 atoms): 3 to 17 s each on 8 vCPUs (AMD EPYC, Intel Xeon).", "r²SCAN single points of the bulk references in our DFT code (1 atoms): 5 s on 16 vCPUs (AMD EPYC)."]}